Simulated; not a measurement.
{"material": "amorphous Ta₅₉Y₂₇Hf₇Zr₇ oxide", "family": "amorphous high-κ oxides", "design": {"base": "Ta", "second": "Zr", "second_percent": 7, "third": "Y", "third_percent": 27, "fourth": "Hf", "fourth_percent": 7, "nitrogen": 0}, "nominal_atomic_percent": {"Hf": 2.22, "O": 68.35, "Ta": 18.67, "Y": 8.54, "Zr": 2.22}, "method": "The learned potential PET-MAD-S 1.6 cooled 6 melts of about 100 atoms (starting temperature 4200 to 4500 K) at 93 to 99 K/ps, with its pressure corrected to DFT's, to 45% of their starting temperature, and then to 300 K in a few ps. r²SCAN+rVV10 then relaxed each glass's atoms and volume at 0 K. Springs kept the hot anions from pairing. So fast a quench leaves more disorder than a real glass has, and the composition may really crystallise or unmix. VASP then calculated the cells in r²SCAN+rVV10 at one k-point, without spin. A cell counts as relaxed if no force is over 0.15 eV/Å. A learned potential proposes how the ions follow a strain or a field, and directions in which it slides are pinned. That can leave one cell's modulus a fifth too high. The moduli are Voigt's averages, an upper bound. Neighbours are counted within 1.32 times the cation's usual distance to its three nearest anions, and their means are over the cations. The mean bond length averages each kind of bond's median. The formation energy is from the elements' crystals and molecules, whose runs had their own cutoff and k-meshes, with no correction. The electrons' responses are plain r²SCAN's. The spectrum is of independent electrons on a finer mesh, with the empty bands raised by HSE06's shift. Tauc's line is fitted where α is 30,000 to 200,000 per cm, and no gap is given where it ends well below the cells' lowest transitions. The index is at 633 nm, from ε∞ in a finite field, with that spectrum's dispersion.", "check_against_measurements": {"summary": "Against measurements on dense films and bulk glasses of oxides and oxynitrides, this method's mean error, and its root-mean-square error in a change, were: density 1% low and 5% (45 cases); Young's modulus 18% low and 21% (29 cases); index 1% high and 3% (34 cases); dielectric constant κ 3% low and 37% (76 cases); Tauc gap 13% low and 23% (31 cases, and 1 with no value). Over amorphous materials of all sorts, they were 1% high and 2% for 50 bond lengths, and 1% high and 13% for 53 coordination numbers. No formation energy or thermal conductivity was compared.", "properties": {"density": {"bar": "met", "least_change_taken_as_resolved": "12%"}, "Young's modulus": {"bar": "missed, with an error in a change of 21% (23% among films), against a bar of 11% and 64% for predicting no change", "least_change_taken_as_resolved": "26%"}, "refractive index": {"bar": "missed, with an error in a change of 4.1% among films, against a bar of 3.5% and 19% for predicting no change", "least_change_taken_as_resolved": "7%"}, "dielectric constant κ": {"bar": "missed, with an error in a change of 37% (45% among films), against a bar of 15% and 90% for predicting no change", "least_change_taken_as_resolved": "57%"}, "Tauc gap": {"bar": "missed, with an error in a change of 23%, against a bar of 9% and 39% for predicting no change", "least_change_taken_as_resolved": "26%"}, "mean bond length": {"bar": "missed, with an error in a change of 2.7% among films, against a bar of 2% and 22% for predicting no change", "least_change_taken_as_resolved": "4%"}, "mean coordination number": {"bar": "missed, with an error in a change of 13% (15% among films), against a bar of 10% and 69% for predicting no change", "least_change_taken_as_resolved": "17%"}}}, "density_g_per_cm3": {"mean": 7.473, "standard_error": 0.034, "cells": 6}, "youngs_modulus_gpa": {"mean": 109.49, "standard_error": 3.219, "cells": 6}, "refractive_index": {"mean": 2.117, "standard_error": 0.011, "cells": 4}, "static_dielectric_constant": {"mean": 21.779, "standard_error": 0.583, "cells": 4}, "tauc_gap_ev": {"mean": 4.735, "standard_error": 0.036, "cells": 4}, "mean_coordination": {"mean": 6.3, "standard_error": 0.043, "cells": 6}, "mean_bond_length_angstrom": {"mean": 2.111, "standard_error": 0.004, "cells": 6}, "formation_energy_ev_per_atom": {"mean": -3.347, "standard_error": 0.003, "cells": 6}, "reuss_lower_bound_on_youngs_modulus_gpa": 92.532, "neighbours": {"Hf": {"O": {"number": 6.385, "median_distance_angstrom": 2.096}}, "O": {"Hf": {"number": 0.202, "median_distance_angstrom": 2.096}, "Ta": {"number": 1.595, "median_distance_angstrom": 1.982}, "Y": {"number": 0.915, "median_distance_angstrom": 2.336}, "Zr": {"number": 0.207, "median_distance_angstrom": 2.118}}, "Ta": {"O": {"number": 5.839, "median_distance_angstrom": 1.982}}, "Y": {"O": {"number": 7.212, "median_distance_angstrom": 2.336}}, "Zr": {"O": {"number": 6.538, "median_distance_angstrom": 2.118}}}, "spectrum": {"note": "Near and below the gap it includes the defect states that so fast a quench leaves.", "photon_energy_ev": [3.7, 4.2, 4.7, 5.2, 5.7, 6.2, 6.7, 7.2, 7.7], "epsilon_2": [0.0, 0.0, 0.027, 0.424, 1.575, 3.322, 4.748, 5.426, 5.223]}, "notes_on_the_results": {"remarks": ["HSE06's highest filled and lowest empty levels at Γ, which may be a defect's, lie 4.46, 4.76, 4.70, 4.52 eV apart in the cells. It puts the six levels on each side of the gap 1.07 eV further apart, on average, than r²SCAN does.", "Tauc's line is fitted to the cells' mean r²SCAN spectrum of independent electrons, raised by that much, where α is 30,000 to 200,000 cm⁻¹. α first reaches 10,000 cm⁻¹ at 4.95 eV and 100,000 cm⁻¹ at 5.50 eV.", "The cells' own indices are 2.109, 2.127, 2.139, 2.091, and those cells' mean density is 7.479 g/cm³."]}, "run_times": ["melt and quench on the learned potential PET-MAD-S 1.6 (with VASP's single points, to correct its pressure), 6 runs (98 to 101 atoms): 5,513 to 7,797 s each on 4 vCPUs (AMD EPYC).", "r²SCAN+rVV10 relaxation in VASP, 6 runs (98 to 101 atoms): 656 to 3,181 s each on 16 vCPUs (AMD EPYC, Intel Xeon).", "r²SCAN response to a field in VASP, 4 runs (98 to 101 atoms): 1,035 to 2,970 s each on 16 vCPUs (AMD EPYC, Intel Xeon).", "r²SCAN+rVV10 force constants in VASP, 4 runs (98 to 101 atoms): 581 to 713 s each on 16 vCPUs (AMD EPYC).", "r²SCAN+rVV10 elastic constants in VASP, 6 runs (98 to 101 atoms): 1,069 to 1,803 s each on 16 vCPUs (AMD EPYC, Intel Xeon).", "HSE06 levels in VASP, 4 runs (98 to 101 atoms): 326 to 364 s each on 16 vCPUs (AMD EPYC).", "r²SCAN optical spectrum in VASP, 4 runs (98 to 101 atoms): 556 to 1,205 s each on 16 vCPUs (AMD EPYC, Intel Xeon)."]}